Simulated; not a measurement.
{"formula": "HoMn12", "space_group": "I-4m2", "property": "electric field gradients and quadrupole couplings", "method": {"name": "r²SCAN", "program": "our DFT code", "known_error": "In our tests on 74 crystals, none a known magnet or with a U, 83 quadrupole couplings lay typically 10% from the measured ones, but small ones can be far off, and in four salts with nearly degenerate d orbitals Fe's Mössbauer splittings were mostly 1.6 to 3 times too large."}, "notes": ["The gradients are for atoms at rest. Vzz is the tensor's principal value of largest size. A coupling is the size of eQVzz/h, for the isotope's tabulated quadrupole moment Q (Stone, IAEA, INDC(NDS)-0833, 2021). A site's number counts its element's sites in the structure's order.", "The gradients are those of the magnetic state, whose order, uneven filling of the orbitals or slight distortion can give a site a gradient or an asymmetry that the structure's symmetry forbids. Where it makes a site's atoms differ, the largest is given. An NQR line leaves out the hyperfine field of that order, which would split it.", "In our tests on five metals of lanthanides with 4f in the core, each relaxed in both codes, our DFT code's and VASP's gradients at atoms other than the lanthanide and Pt differed by up to a quarter, and small ones and their asymmetries by more.", "Any hyperfine field from the 4f moments of Ho is left out.", "The remaining notes are on the crystal's structure and ground state.", "Ho is calculated as trivalent, with its 4f electrons held in the core, so their moment and levels are left out. Its PAW file is pslibrary's, regenerated with an added f projector that was set by agreement with VASP.", "r²SCAN can give a metal moments that are too large, or that the real one lacks, and can choose the wrong order.", "r²SCAN's large moments on Mn made several metals' volumes over 5% too large in our tests."], "caution": "The crystal's structure or ground state is in some doubt; see the notes after the results.", "values": {"sites": {"Ho": {"Vzz_1e21_V_per_m2": null}, "Mn1": {"Vzz_1e21_V_per_m2": -2.51, "asymmetry": 0.44, "Vzz_axis": "at 44° to its shortest bond (to Mn)", "isotope": "55Mn", "quadrupole_coupling_size_MHz": 20.1, "highest_NQR_line_MHz": 5.81}, "Mn2": {"Vzz_1e21_V_per_m2": -3.3, "asymmetry": 0.44, "Vzz_axis": "at right angles to c", "isotope": "55Mn", "quadrupole_coupling_size_MHz": 26.4, "highest_NQR_line_MHz": 7.63}, "Mn3": {"Vzz_1e21_V_per_m2": 3.05, "asymmetry": 0.45, "Vzz_axis": "at 44° to its shortest bond (to Mn)", "isotope": "55Mn", "quadrupole_coupling_size_MHz": 24.3, "highest_NQR_line_MHz": 7.04}}}, "structure": {"cell": {"a": 9.043, "c": 5.031}, "sites": [["Ho", "2a", 0, 0, 0], ["Mn", "8h", 0.2463, 0.7463, 0.25], ["Mn", "8i", 0.2235, 0, 0.5275], ["Mn", "8i", 0.3516, 0, 0.036]], "relaxed_in": "r²SCAN", "starting_structure": "a measured one from the Crystallography Open Database"}, "ground_state": {"method": "r²SCAN", "program": "our DFT code", "energy_above_hull_meV_per_atom": 14, "magnetic_order_without_4f_moments": "antiferromagnetic", "kind_of_order_is_decided_in_this_method": false}, "notes_on_the_results": {"notes": ["In 10²¹ V/m², Vzz comes out as +4.8 (asymmetry 0.00) at Ho. That isn't given as a value, since the 4f electrons are frozen as a round shell, which leaves out their own gradient.", "By Löwdin's projections, Mn1's d orbitals hold 5.66 electrons, and dxy + dx²−y² − (dxz + dyz)/2 − dz² is −0.04, with z along the axis of Vzz; Mn2's d orbitals hold 5.56 electrons, and dxy + dx²−y² − (dxz + dyz)/2 − dz² is −0.10, with z along the axis of Vzz; Mn3's d orbitals hold 5.59 electrons, and dxy + dx²−y² − (dxz + dyz)/2 − dz² is +0.02, with z along the axis of Vzz. These counts move charge from anions to cations, so they compare only between sites with like neighbours, and to about 0.03 electron. A positive imbalance makes Vzz more positive, but uneven p orbitals, which aren't counted, often outweigh it.", "The remaining notes are on the crystal's structure and ground state.", "Its volume ends 18% larger than in the measured structure from which it began, which is beyond the usual error.", "The crystal's relaxation began in space group I4/mmm with 13 atoms in the primitive cell, and didn't keep that symmetry.", "The magnetic order is undecided, since the runs disagree on how the lowest states rank.", "Against the structure on which the magnetic orders were first compared, the lowest one's relaxation strains the crystal by up to 1.9% and shifts atoms by up to 0.18 Å."]}, "run_times": {"this_property": ["Our DFT code, r²SCAN single point with electric field gradients, 2 runs (26 atoms, spin-polarised): 50 s (128 k-points) and 73 s (250 k-points) on 16 vCPUs (AMD EPYC).", "Our DFT code, r²SCAN single point (26 atoms, 250 k-points, spin-polarised): 1.7 min on 16 vCPUs (AMD EPYC).", "Together these used 61 vCPU-minutes."]}}